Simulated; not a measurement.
{"formula": "La3Ga5SiO14", "space_group": "P3", "property": "Raman spectrum", "method": {"name": "harmonic modes at Γ, from force constants, Born charges and Raman tensors by perturbation theory in r²SCAN, with Placzek's formula for a powder's areas at 532 nm and 300 K, off resonance", "program": "The DFT code, with our own scripts for the modes, their symmetries and their areas", "known_error": "In our tests on 40 insulators, half of 110 measured Raman lines were met within 1.4%, and nine in ten within 7%; the line of largest area was the one that is measured strongest in 8 of 10 crystals (whose spectra we took from memory), and no efficiency was set against a measured one."}, "notes": ["Strongest means of largest area. Widths aren't calculated, and a narrow line may stand taller.", "Only a few kinds of bond are examined in naming a mode's motion, so it may also stretch others.", "Stability away from Γ wasn't calculated.", "The remaining notes are on the crystal's structure and ground state.", "The gap in r²SCAN is typically 20 to 30% too narrow, by our tests."], "caution": "Some of these results are doubtful; see the notes after them.", "structure": {"cell": {"a": 8.182, "c": 5.086}, "sites": [["La", "3d", 0.329, 0.0819, 0], ["Ga", "1a", 0, 0, 0.4862], ["Ga", "1b", "1/3", "2/3", 1.0194], ["Ga", "3d", 0.098, 0.6648, 0.5038], ["Si", "1c", "2/3", "1/3", 0.5542], ["O", "1a", 0, 0, 0.8424], ["O", "1c", "2/3", "1/3", 0.2372], ["O", "3d", -0.0067, 0.7928, 0.3346], ["O", "3d", 0.121, 0.5078, 0.2707], ["O", "3d", 0.2122, 0.4378, 0.7992], ["O", "3d", 0.5137, 0.3811, 0.6917]], "relaxed_in": "r²SCAN", "starting_structure": "a calculated one from the Materials Project"}, "values": {"lines_allowed_by_symmetry": 44, "strongest_line_cm-1": 60, "strongest_line_percent_of_area": 17, "strongest_line_efficiency_1e-9_per_cm_per_sr": 55, "total_efficiency_1e-9_per_cm_per_sr": 330, "lines": [{"frequency_cm-1": 60, "symmetry": "A", "area_percent_of_strongest": 100, "kinetic_energy_and_motion": "O 70%, La 19%"}, {"frequency_cm-1": 78, "symmetry": "E", "area_percent_of_strongest": 71, "kinetic_energy_and_motion": "Ga 56%, La 22%, O 21%"}, {"frequency_cm-1": 89, "symmetry": "A", "area_percent_of_strongest": 5, "kinetic_energy_and_motion": "O 57%, Ga 38%"}, {"frequency_cm-1": 102, "symmetry": "E", "area_percent_of_strongest": 12, "kinetic_energy_and_motion": "La 73%"}, {"frequency_cm-1": 107, "symmetry": "E", "area_percent_of_strongest": 20, "kinetic_energy_and_motion": "La 54%, Ga 26%, O 18%"}, {"frequency_cm-1": 117, "symmetry": "A", "area_percent_of_strongest": 33, "kinetic_energy_and_motion": "La 77%, Ga 16%"}, {"frequency_cm-1": 127, "symmetry": "E", "area_percent_of_strongest": 9, "kinetic_energy_and_motion": "La 49%, Ga 27%, O 23%"}, {"frequency_cm-1": 141, "symmetry": "A", "area_percent_of_strongest": 4, "kinetic_energy_and_motion": "La 61%, Ga 33%"}, {"frequency_cm-1": 152, "symmetry": "A", "area_percent_of_strongest": 2, "kinetic_energy_and_motion": "Ga 43%, La 35%, O 23%"}, {"frequency_cm-1": 154, "symmetry": "E", "area_percent_of_strongest": 11, "kinetic_energy_and_motion": "O 44%, Ga 42%"}, {"frequency_cm-1": 189, "symmetry": "E", "area_percent_of_strongest": 17, "kinetic_energy_and_motion": "O 59%, Ga 16%"}, {"frequency_cm-1": 190, "symmetry": "A", "area_percent_of_strongest": 2, "kinetic_energy_and_motion": "Ga 56%, O 29%"}, {"frequency_cm-1": 209, "symmetry": "E", "area_percent_of_strongest": 14, "kinetic_energy_and_motion": "O 47%, Ga 40%"}, {"frequency_cm-1": 212, "symmetry": "A", "area_percent_of_strongest": 6, "kinetic_energy_and_motion": "O 66%, Si 18%"}, {"frequency_cm-1": 218, "symmetry": "A", "area_percent_of_strongest": 6, "kinetic_energy_and_motion": "O 45%, Ga 42%"}, {"frequency_cm-1": 229, "symmetry": "E", "area_percent_of_strongest": 24, "kinetic_energy_and_motion": "O 61%, Ga 34%"}, {"frequency_cm-1": 243, "symmetry": "A", "area_percent_of_strongest": 5, "kinetic_energy_and_motion": "O 67%, Ga 23%"}, {"frequency_cm-1": 256, "symmetry": "E", "area_percent_of_strongest": 19, "kinetic_energy_and_motion": "O 56%, Ga 42%"}, {"frequency_cm-1": 272, "symmetry": "A", "area_percent_of_strongest": 10, "kinetic_energy_and_motion": "O 54%, Ga 26%, La 17%"}, {"frequency_cm-1": 276, "symmetry": "E", "area_percent_of_strongest": 8, "kinetic_energy_and_motion": "Ga 55%, O 43%"}, {"frequency_cm-1": 299, "symmetry": "E", "area_percent_of_strongest": 18, "kinetic_energy_and_motion": "O 60%, Ga 34%"}, {"frequency_cm-1": 306, "symmetry": "A", "area_percent_of_strongest": 3, "kinetic_energy_and_motion": "Ga 73%, O 21%"}, {"frequency_cm-1": 319, "symmetry": "E", "area_percent_of_strongest": 15, "kinetic_energy_and_motion": "O 86%"}, {"frequency_cm-1": 324, "symmetry": "E", "area_percent_of_strongest": 26, "kinetic_energy_and_motion": "O 84%"}, {"frequency_cm-1": 344, "symmetry": "A", "area_percent_of_strongest": 9, "kinetic_energy_and_motion": "O 64%, Ga 34%"}, {"frequency_cm-1": 357, "symmetry": "E", "area_percent_of_strongest": 29, "kinetic_energy_and_motion": "O 92%"}, {"frequency_cm-1": 423, "symmetry": "E", "area_percent_of_strongest": 5, "kinetic_energy_and_motion": "O 90%"}, {"frequency_cm-1": 447, "symmetry": "E", "area_percent_of_strongest": 9, "kinetic_energy_and_motion": "O 88%; stretches Ga–O"}, {"frequency_cm-1": 477, "symmetry": "A", "area_percent_of_strongest": "<1", "kinetic_energy_and_motion": "O 96%; stretches Ga–O"}, {"frequency_cm-1": 499, "symmetry": "E", "area_percent_of_strongest": 16, "kinetic_energy_and_motion": "O 77%, Si 16%"}, {"frequency_cm-1": 507, "symmetry": "A", "area_percent_of_strongest": 9, "kinetic_energy_and_motion": "O 82%, Ga 18%; stretches Ga–O"}, {"frequency_cm-1": 551, "symmetry": "E", "area_percent_of_strongest": 8, "kinetic_energy_and_motion": "O 84%"}, {"frequency_cm-1": 567, "symmetry": "A", "area_percent_of_strongest": 1, "kinetic_energy_and_motion": "O 95%; stretches Ga–O"}, {"frequency_cm-1": 572, "symmetry": "A", "area_percent_of_strongest": 5, "kinetic_energy_and_motion": "O 79%, Si 17%; bends SiO₄ groups"}, {"frequency_cm-1": 631, "symmetry": "E", "area_percent_of_strongest": 11, "kinetic_energy_and_motion": "O 90%; stretches Ga–O"}, {"frequency_cm-1": 640, "symmetry": "A", "area_percent_of_strongest": 5, "kinetic_energy_and_motion": "O 83%, Ga 17%; stretches Ga–O"}, {"frequency_cm-1": 650, "symmetry": "A", "area_percent_of_strongest": 13, "kinetic_energy_and_motion": "O 91%; stretches Ga–O"}, {"frequency_cm-1": 692, "symmetry": "E", "area_percent_of_strongest": 3, "kinetic_energy_and_motion": "O 91%; stretches Ga–O"}, {"frequency_cm-1": 709, "symmetry": "A", "area_percent_of_strongest": 17, "kinetic_energy_and_motion": "O 97%; stretches Ga–O"}, {"frequency_cm-1": 726, "symmetry": "E", "area_percent_of_strongest": 9, "kinetic_energy_and_motion": "O 89%; stretches Ga–O"}, {"frequency_cm-1": 750, "symmetry": "A", "area_percent_of_strongest": "<1", "kinetic_energy_and_motion": "O 95%; stretches Ga–O"}, {"frequency_cm-1": 855, "symmetry": "A", "area_percent_of_strongest": 14, "kinetic_energy_and_motion": "O 98%; stretches Si–O symmetrically"}, {"frequency_cm-1": 896, "symmetry": "E", "area_percent_of_strongest": "<1", "kinetic_energy_and_motion": "O 62%, Si 37%; stretches Si–O antisymmetrically"}, {"frequency_cm-1": 958, "symmetry": "A", "area_percent_of_strongest": 1, "kinetic_energy_and_motion": "O 56%, Si 44%; stretches Si–O antisymmetrically"}], "optical_modes_by_where_symmetry_allows_them": {"Raman and infrared": "22A + 22E"}, "mean_electronic_permittivity": 3.71}, "ground_state": {"method": "r²SCAN", "program": "dft", "energy_above_hull_meV_per_atom": 1, "magnetic_order": "none"}, "notes_on_the_results": {"notes": ["The line at 78 cm⁻¹ is 71% as strong as the strongest, so the calculation's error could make them change places.", "In the vibration at 60 cm⁻¹, with the largest move of an atom taken as 0.1 Å, the first-order changes of length include −0.01 to +0.02 Å for Ga–O (1.81 to 2.02 Å long, and changing most at 1.96) and −0.07 to +0.04 Å for La–O (2.35 to 2.76 Å long, and changing most at 2.70).", "For the three strongest lines, the sites with at least 15% of the kinetic energy are: O4 (24%), O3 (19%), La (19%) and O5 (17%) in the A line at 60 cm⁻¹; Ga3 (45%) and La (22%) in the E line at 78 cm⁻¹; La (77%) in the A line at 117 cm⁻¹. An element's sites are numbered in the structure's order.", "Polar modes are given at their transverse frequencies, with only the Raman area that is scattered within about 15 cm⁻¹ of those. Their longitudinal and oblique waves scatter at other frequencies, up to 983 cm⁻¹, and are left out of the lines, the total and the shares."]}, "run_times": {"this_property": ["r²SCAN DFPT Γ-point phonons, permittivity and Born charges with their ground state (23 atoms, 36 k-points, further k-points of its own for the field's response): 56 s on 16 vCPUs (AMD EPYC).", "r²SCAN DFPT Raman tensors and χ⁽²⁾ with their ground state (23 atoms, 12 k-points, 45-point k-mesh for the density and further k-points of its own for the field's response): 2.9 min on 16 vCPUs (Intel Xeon).", "Together these used 61 vCPU-minutes."]}}